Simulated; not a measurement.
{"formula": "CaTiSiO5", "space_group": "C2/c", "property": "the elastic constants, and the bulk, shear and Young's moduli, in a hybrid", "method": {"name": "small strains in a hybrid, starting from the crystal as relaxed in PBE0", "program": "dft", "run_in": "PBE0", "as_run": ["The DFT code strained the relaxed crystal in PBE0. Its stresses are corrected for a coarse k-mesh by runs of r²SCAN."], "by_quantity": ["bulk modulus: PBE0, Hill's mean"], "in_general": "The crystal is strained slightly along each independent direction, in the hybrid that relaxed it and its own magnetic order. Each cell's atoms are relaxed on a coarse k-mesh, and r²SCAN's change of stress on a fine one corrects for that, except in a magnetic or correlated insulator, or where a strain nearly closes r²SCAN's gap. The moduli are Hill's means at 0 K. The DFT code relaxes the crystal and each strained cell's atoms, and gives the stresses. Our own scripts combine them and fit the constants."}, "notes": ["The DFT code strained the relaxed crystal in PBE0. Its stresses are corrected for a coarse k-mesh by runs of r²SCAN."], "structure": {"cell": {"a": 6.591, "b": 8.678, "c": 7.04, "beta": 113.99}, "sites": [["Ca", "4e", 0, 0.3285, 0.25], ["Ti", "4a", 0, 0, 0], ["Si", "4e", 0, 0.6805, 0.25], ["O", "4e", 0, 0.0687, 0.25], ["O", "8f", 0.0986, 0.2127, 0.6154], ["O", "8f", 0.1865, 0.4361, 0.9076]], "relaxed_in": "PBE0", "starting_structure": "a calculated one from the Materials Project"}, "values": {"bulk_modulus_in_GPa": 136, "shear_modulus_in_GPa": 79, "Young's_modulus_in_GPa": 199}, "notes_on_the_results": {"notes": ["Elastic constants in GPa (atoms relaxed under strains of about 1%, x along a and y in the plane of a and b): C₁₁ = 199, C₁₂ = 81.2, C₁₃ = 66.1, C₂₂ = 335, C₂₃ = 93.1, C₃₃ = 263, C₄₄ = 58.5, C₅₅ = 107, C₆₆ = 77.1, C₁₅ = 44.7, C₂₅ = 7.9, C₃₅ = −18.8, C₄₆ = 22.3.", "A polycrystal, by Hill's mean: bulk modulus 136 GPa, shear modulus 79.1 GPa, Young's modulus 199 GPa, Poisson's ratio 0.26.", "Held at the hybrid's lattice and not its own, and with its atoms relaxed, r²SCAN gives a bulk modulus of 136 GPa and a shear modulus of 75.7 GPa."]}, "run_times": {"this_calculation": ["r²SCAN relaxation in a fixed cell for the elastic constants, 9 runs (16 atoms, 96 k-points): from 6 s (4 steps) to 51 s (6 steps) on 16 vCPUs, summing to 2.9 min.", "PBE0 relaxation in a fixed cell for the elastic constants, 8 runs (16 atoms, 3×3×3 k-mesh): from 10 s (3 steps) to 39 s (4 steps) on 16 vCPUs, summing to 2.7 min.", "r²SCAN single point for the elastic constants, 16 runs (16 atoms): from 7 s (3×3×3 k-mesh) to 22 s (96 k-points) on 4 vCPUs (Intel Xeon), summing to 3.6 min.", "Together these used 1.7 vCPU-hours."]}}